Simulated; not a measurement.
{"formula": "Mn2AuN", "space_group": "P6_3/mmc", "property": "magnetic ground state among collinear orders", "method": {"name": "r²SCAN", "program": "dft", "known_error": "On metals of V to Ni other than oxides and halides in our tests, it told rightly whether a magnet has a net moment or is an antiferromagnet in 82 of 96, made strong magnets' net moments 14% too large on average, and gave moments to 13 of 22 that have no magnetic order. Its competing phases and elements may have used any of our builds. Put on one zero, their energies agreed within 0.13 meV per atom in nine of ten, but about one magnetic run in fifty ended in another state."}, "notes": ["The moments are spins alone, and a site's is that within a sphere whose radius is about 0.4 of its atom's shortest bond.", "The values with spin–orbit coupling rest on a further run, with no atom moved and the spins started along c. All the others leave it out.", "Plain r²SCAN's moments in the antiferromagnetic metals that we tested were about right where the measured ones are large, but 1 to 2 μB too high where those are about 2 μB or less. Plain r²SCAN also gives moments, small or large, to many metals that have no magnetic order.", "r²SCAN's large moments on Mn made several metals' volumes over 5% too large in our tests."], "caution": "Some of these results are doubtful; see the notes after them.", "values": {"magnetic_order": "antiferromagnetic", "kind_of_order_is_decided_in_this_method": true, "net_moment_μB_per_formula_unit": 0.0, "site_moments_μB": {"Mn": [3.42, -3.42]}, "with_spin_orbit": {"sizes_of_spin_moments_μB": {"Mn": 3.42}}, "without_it_on_the_same_k_points": {"sizes_of_spin_moments_μB": {"Mn": 3.42}}, "list_of_orders": [{"order": "the ground state's order (spins opposed in 2/3 of the Mn–Mn pairs at 2.92 Å, none at 4.17 Å and none at 4.33 Å)", "energy_meV_per_magnetic_atom": -285}, {"order": "spins opposed in 1/3 of the Mn–Mn pairs at 2.92 Å, all at 4.17 Å and none at 4.33 Å", "energy_meV_per_magnetic_atom": -278}, {"order": "spins opposed in 2/3 of the Mn–Mn pairs at 2.92 Å, none at 4.17 Å and all at 4.33 Å", "energy_meV_per_magnetic_atom": -244}, {"order": "spins opposed in 1/3 of the Mn–Mn pairs at 2.92 Å, all at 4.17 Å and all at 4.33 Å", "energy_meV_per_magnetic_atom": -223}, {"order": "parallel spins", "energy_meV_per_magnetic_atom": 0}]}, "structure": {"cell": {"a": 2.984, "c": 13.402}, "sites": [["Mn", "4f", "1/3", "2/3", 0.5855], ["Au", "2c", "1/3", "2/3", 0.25], ["N", "2a", 0, 0, 0]], "relaxed_in": "r²SCAN", "starting_structure": "a calculated one from the Open Quantum Materials Database"}, "ground_state": {"method": "r²SCAN", "program": "dft", "energy_above_hull_meV_per_atom": 18}, "notes_on_the_results": {"notes": ["By their coarse meshes of k-points, the list's energies can be several meV off.", "Spins are opposed in 2/3 of the Mn–Mn pairs at 2.87 Å and in 2/3 at 2.98 Å. The spins form alternating (110) layers, 1.5 Å apart. The pairs that N bridges at over 140° are Mn–N–Mn at 4.14 Å (180°), all parallel.", "This is the lowest state found from nine collinear starts. The list's distances and energies, per Mn, are from rougher runs with fewer k-points, on the structure relaxed from parallel spins. With the two compared states relaxed and with the full k-points, this state lies 304 meV per Mn below parallel spins. The list leaves out further states, from −110 up.", "In its magnetic order, a distortion strains the crystal by up to 0.6% and shifts atoms by up to 0.07 Å, which is averaged out in the structure that is given. Before that averaging, Mn has 3 N (1 at 2.00 and 2 at 2.10 Å)."]}}